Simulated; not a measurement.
{"formula": "Rb2CoCl4", "space_group": "Pnma", "property": "surface energy and band edges", "of": {"face": "(0 0 1)", "termination": "Rb, with 2 Cl at 0.25 Å beneath it as cut"}, "method": {"name": "r²SCAN+U+rVV10 (U = 2.3 eV on Co) on a slab, with HSE06 for the band edges that are marked so", "program": "dft", "known_error": "Magnets with a gap are untested, and on ten faces of other crystals ionisation energies were on average 0.8 eV too low in r²SCAN and 0.4 eV off in HSE06, and up to 1.7 and 1.1 too low. No slab in those tests had a U."}, "notes": ["The slab was started in the crystal's magnetic order, and no other was tried at the face.", "The moments are sizes, for each element's outermost atoms, however deep those lie. Each is within a sphere whose radius is about 0.4 of its atom's shortest bond, so a change in that bond at the face changes the value by that alone.", "The cut breaks 9.2 Rb–Cl (3.29 to 3.30 Å) bonds per nm², for the two new faces together.", "In the slab's middle, the orbitals that have a U started from the crystal's own filling. Near its faces they went on from a thinner slab's, which had started from that too. The free atoms were slightly shaken. The outer ions' other fillings weren't searched, and one may lie lower.", "The slab is bare and stoichiometric. A learned potential (PET-OMat) chose its cut and starting positions, from which r²SCAN+U+rVV10 relaxed it, with its middle held. A reconstruction may have been missed.", "The remaining notes are on the crystal's structure and ground state.", "In our tests on five chlorides and bromides, the gap in r²SCAN with a U was up to 1.5 eV too narrow.", "r²SCAN+U+rVV10 can choose the wrong magnetic order, or give one to a crystal that really has none."], "caution": "Some of these results are doubtful; see the notes after them.", "values": {"surface_energy_J_per_m2": 0.18, "ionisation_energy_eV": 6.15, "electron_affinity_eV": 2.62, "ionisation_energy_hse06_eV": 6.61, "electron_affinity_hse06_eV": 2.07, "gap_at_face_eV": 3.54, "tensile_surface_stress_averaged_over_directions_N_per_m": 0.0, "outer_atoms_move_out_from_slab_middle_A": {"Rb": -0.08}, "moment_within_spheres_of_topmost_atoms_μB": {"Co": 2.56}, "their_moment_within_spheres_in_the_crystal_μB": {"Co": 2.56}}, "structure": {"cell": {"a": 9.249, "b": 7.089, "c": 12.511}, "sites": [["Rb", "4c", 0.019, 0.25, 0.1742], ["Rb", "4c", 0.3724, 0.25, 0.9132], ["Co", "4c", 0.2747, 0.25, 0.5755], ["Cl", "4c", 0.1839, 0.25, 0.4068], ["Cl", "4c", 0.5186, 0.25, 0.5914], ["Cl", "8d", 0.1767, -0.0064, 0.6539]], "relaxed_in": "r²SCAN+U+rVV10 (U = 2.3 eV on Co)", "starting_structure": "a measured one from the Crystallography Open Database", "slab": {"atoms": 56, "thickness_A": 25.0, "surface_cell": {"a": 7.09, "b": 9.25, "gamma": 90.0}}}, "ground_state": {"method": "r²SCAN+U+rVV10", "program": "dft", "energy_above_hull_meV_per_atom": 1, "magnetic_order": "ferrimagnetic", "kind_of_order_is_decided_in_this_method": false}, "notes_on_the_results": {"notes": ["In HSE06 the crystal and the slab may have their open shells in different states, so its band edges are less sure.", "The remaining notes are on the crystal's structure and ground state.", "An atom of Co has a shortest bond of 2.26 Å, against 2.08 in the starting structure.", "The magnetic order is undecided, since the lowest states are too close to rank with confidence.", "The gap depends on the order: in r²SCAN+U+rVV10 and on the same k-points, another state, with opposed spins and no net moment, has a gap that is 0.07 eV wider."]}, "run_times": {"this_property": ["The learned potential PET-OMat, first guess at the structure, which DFT may not use (28 atoms): 8 s on 4 vCPUs (Intel Xeon).", "The learned potential PET-OMat, screening and relaxations of candidate slabs, 4 runs: from 2.4 min (at most 96 atoms, 1 face) to 7.5 min (at most 96 atoms, 13 faces) on 16 vCPUs, summing to 16 min.", "r²SCAN+U+rVV10 relaxation in a fixed cell, 10 runs (spin-polarised): from 47 s (28 atoms, 18 k-points, 4 steps) to 5.6 min (84 atoms, 6 k-points, cell with vacuum, 9 steps) on 16 vCPUs, summing to 24 min.", "r²SCAN+U+rVV10 single point, 12 runs (spin-polarised): from 16 s (28 atoms, 4 k-points, cell with vacuum) to 2.8 min (56 atoms, 6 k-points, cell with vacuum) on 16 vCPUs, summing to 17 min.", "r²SCAN+U+rVV10 single point with band energies, 5 runs (spin-polarised): from 12 s (28 atoms, 8 k-points, bands at 1 k-point) to 12 min (84 atoms, 6 k-points, bands at 17 k-points, cell with vacuum) on 16 vCPUs, summing to 21 min.", "HSE06 single point with band energies (28 atoms, 8 k-points, bands at 1 k-point, spin-polarised): 66 s on 32 vCPUs (Intel Xeon).", "HSE06 single point (28 atoms, 4 k-points, spin-polarised, cell with vacuum): 12 min on 16 vCPUs (AMD EPYC).", "HSE06 single point (56 atoms, 2 k-points, spin-polarised, cell with vacuum): 39 min on 32 vCPUs (Intel Xeon).", "Together these used 45 vCPU-hours.", "These runs were for 4 cuts of its faces together."]}}